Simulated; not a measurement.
{"formula": "MnTi2Se4", "space_group": "C2/m", "property": "magnetic moments under pressure", "method": {"name": "r²SCAN, from cells of slightly less and more volume with the shape and atoms relaxed, at 0 K", "program": "dft", "known_error": "In our tests of r²SCAN on three strongly magnetic metals, the net moment's fall with pressure was within 12% of the measured one in two of them, but three times too small in YFe₂, and in 29 crystals whose d ln m/d ln V was 1 or more, another meta-GGA found no magnetic order in half, and typically differed by a factor of two in the rest."}, "notes": ["The remaining notes are on the crystal's structure and ground state.", "Without a U, r²SCAN can turn an insulating sulfide or selenide with moments into a metal, as r²SCAN did GaV₄S₈ in our tests, though most such metals had no gap in HSE06 either.", "r²SCAN can give a metal moments that are too large, or that the real one lacks, and can choose the wrong order."], "caution": "The crystal's structure or ground state is in some doubt; see the notes after the results.", "values": {"log_moment_slope_with_log_volume": 0.59, "hydrostatic_bulk_modulus_GPa": 61.6}, "structure": {"cell": {"a": 13.803, "b": 3.646, "c": 6.387, "beta": 116.66}, "sites": [["Mn", "2a", 0, 0, 0], ["Ti", "4i", 0.2537, 0, 0.2874], ["Se", "4i", 0.1184, 0, 0.4576], ["Se", "4i", 0.3633, 0, 0.0259]], "relaxed_in": "r²SCAN", "starting_structure": "a calculated one from the Alexandria database"}, "ground_state": {"method": "r²SCAN", "program": "dft", "energy_above_hull_meV_per_atom": 0, "magnetic_order": "ferrimagnetic", "kind_of_order_is_decided_in_this_method": false}, "notes_on_the_results": {"notes": ["With 2% less and more volume (steps of 0.02 in ln V), and the shape and atoms relaxed, in the same magnetic order, the pressure changes by +1.28 and −1.18 GPa, which is a bulk modulus of 61.6 GPa. Each 1% of volume changes a by 0.40%, b by 0.29% and c by 0.31%, and the angles too.", "The integral of the spin density's size, which is 0.92 μB per atom, changes by −1.23% when squeezed and by +1.15% when stretched, so d ln m/d ln V is 0.59. The net moment changes by +0.001 and 0.000 μB per formula unit.", "The remaining notes are on the crystal's structure and ground state.", "The magnetic order is undecided, since the lowest states are too close to rank with confidence."]}, "run_times": {"this_property": ["r²SCAN relaxation in a fixed cell, 7 runs (7 atoms, 648 k-points, spin-polarised): from 25 s (1 step) to 51 s (5 steps) on 16 vCPUs (AMD EPYC), summing to 4.4 min."]}}